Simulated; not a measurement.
{"series": "the N vacancy in a stack of SiO₂ on the polar faces of Al₀.₂₅Ga₀.₇₅N, by its depth at interface 2, the N face, (000-1), of Al₀.₂₅Ga₀.₇₅N under SiO₂", "what_changes": "its depth, and with it the local bonds and strain, and the potential of any built-in field, which in a glass is an accident of this small cell", "about": "These values are gathered from the members' own records, and the series may have further members that aren't given here. A pair of members is compared in the methods that have both. The methods disagree on it if two put it in opposite orders, each by more than any stated margin, and it's otherwise too close to tell if one is within that margin. Signs are counted likewise. A percentage is null where the mean size is within the margin. Agreement between methods doesn't show that they're right.", "quantities": [{"quantity": "the level +3/+2, in eV over the valence edge of Al₀.₂₅Ga₀.₇₅N", "methods_and_checks": ["Plane-wave PAW DFT, with waves that fade out about a cutoff of 510 eV and end at 561, the one k-point (¼, ¼, ¼) and 0.01 eV of Gaussian smearing. The meta-GGA r²SCAN and the screened hybrid HSE06 each relaxed all the atoms, at a fixed lattice. Each cell is a periodic stack of 200 to 350 atoms or so, and a charge's images are corrected for in a model of layered dielectrics. Each charge has the lowest form that a search found near that site with the charge kept at the defect. Where a level lies outside the stack's gap, one of its charges is only metastable, and may lie several eV over a form that gives its carrier to the bands. A layer's band edges are calculated apart, in the same functional on a k-mesh, and lined up by the potential at its inner atoms. They are the bulk material's, and lack a thin layer's confinement, though a monolayer's are those of the lone sheet. A crystal's have r²SCAN's shift from spin–orbit coupling, which nothing else has, and a glass's lie in the tails of its bands. Against 10 measured levels of dangling bonds at Si and SiC under SiO₂, HSE06 was 0.58 eV off on average (28% of the gap). That failed our check, as it did no better between like cases than predicting no change. On Si its +1/0 levels were on average 0.31 eV too low (28%), and its 0/−1 levels 0.13 eV too high (12%). On SiC those of a C adatom over a second-layer C, which may not be the measured centre, were 2.01 eV too high (62%). On the hollow site, which was tried afterwards, its +1/0 level was 0.43 eV too low (13%), and its 0/−1 level 0.92 eV too high (28%). Against 46 measured levels of main-group defects in bulk crystals, placed in the middle of such stacks' channels, HSE06 gave a value for 43, and was 0.13 eV off on average (7% of the gap). That missed our marks, but beat predicting no change between like cases. Against 24 measured levels of transition metals placed likewise, HSE06 was 0.18 eV off on average (13% of the gap). That passed our check. Against 9 measured levels in insulators, which are less surely assigned, HSE06 gave a value for 7, and was 0.54 eV off on average (8% of the insulator's calculated gap), mostly too low. That missed our marks, but beat predicting no change between like cases. Against 36 measured valence offsets at insulators, HSE06 was 0.73 eV off on average (36% of their size), mostly too low. That missed our marks, but beat predicting no change between like cases. HSE06's isotropic hyperfine couplings were a median of 22% from 9 measured ones. That missed our marks, but beat predicting no change between like cases."], "members": [{"member": "0.7 Å into the Al₀.₂₅Ga₀.₇₅N from interface 2, the N face, (000-1), of Al₀.₂₅Ga₀.₇₅N under SiO₂ (at N11, which was bonded to two Ga, one Al and one Si)", "note": "In HSE06 these two charges are never the lowest together. In HSE06's charge +3, +2, +1, 0 and −1 a neighbouring O has moved into the vacant site and left its own, which makes another defect. In HSE06 these atoms have left their sites in the clean stack, by up to 2.4 Å: in charge +3 and +2, O255. The energies and levels of such a charge include that rearrangement. In HSE06's charge +2 the defect's rebonding has left Si208 short of a bond, about 4 Å away and 1.1 Å into the amorphous SiO₂ from interface 2, the N face, (000-1), of Al₀.₂₅Ga₀.₇₅N under SiO₂. In charge +2 an unpaired electron is centred there. A carrier on such an atom counts as staying at the defect, but the place given and the model of the images don't follow it there. ", "HSE06": 2.09, "HISS": 2.4, "TASK": 1.78, "r²SCAN": 1.43}, {"member": "3.2 Å into the Al₀.₂₅Ga₀.₇₅N from interface 2, the N face, (000-1), of Al₀.₂₅Ga₀.₇₅N under SiO₂ (at N39, which was bonded to two Al and two Ga)", "note": "In HSE06 these atoms have left their sites in the clean stack, by up to 1.5 Å: in charge +3, +2, +1 and 0, O170. The energies and levels of such a charge include that rearrangement. In HSE06's charge +3, +2, +1 and 0 the stack has rebonded well beyond the defect, and an atom over 5 Å away has moved by over 1 Å. Its energy and levels include that rearrangement. A cell of twice the area moves HSE06's energy of charge +3 by -0.16 eV, +2 by -0.30 eV, +1 by -0.40 eV and 0 by -0.36 eV, so the values aren't converged to better than that.", "HSE06": 1.23, "HISS": 1.61, "TASK": 0.79, "r²SCAN": 0.65}, {"member": "5.8 Å into the Al₀.₂₅Ga₀.₇₅N from interface 2, the N face, (000-1), of Al₀.₂₅Ga₀.₇₅N under SiO₂ (at N71, which was bonded to two Al and two Ga)", "note": "In HSE06 these two charges are never the lowest together.", "HSE06": 0.68, "HISS": 1.09, "TASK": 0.25, "r²SCAN": 0.09}], "agreement": {"margin": 0.05, "HISS against HSE06": {"on_each_member's_sign": {"agree": 3, "disagree": 0}, "on_each_pair's_order": {"agree": 3, "disagree": 0}, "mean_difference": 0.367, "mean_absolute_difference_as_percent_of_the_mean_size": 27.5, "mean_absolute_difference_in_changes_between_members_as_percent_of_their_mean_size": 7.1}, "TASK against HSE06": {"on_each_member's_sign": {"agree": 3, "disagree": 0}, "on_each_pair's_order": {"agree": 3, "disagree": 0}, "mean_difference": -0.393, "mean_absolute_difference_as_percent_of_the_mean_size": 29.5, "mean_absolute_difference_in_changes_between_members_as_percent_of_their_mean_size": 9.2}, "r²SCAN against HSE06": {"on_each_member's_sign": {"agree": 3, "disagree": 0}, "on_each_pair's_order": {"agree": 3, "disagree": 0}, "mean_difference": -0.61, "mean_absolute_difference_as_percent_of_the_mean_size": 45.8, "mean_absolute_difference_in_changes_between_members_as_percent_of_their_mean_size": 5.7}}}, {"quantity": "the level +3/+1, in eV over the valence edge of Al₀.₂₅Ga₀.₇₅N", "methods_and_checks": ["Plane-wave PAW DFT, with waves that fade out about a cutoff of 510 eV and end at 561, the one k-point (¼, ¼, ¼) and 0.01 eV of Gaussian smearing. The meta-GGA r²SCAN and the screened hybrid HSE06 each relaxed all the atoms, at a fixed lattice. Each cell is a periodic stack of 200 to 350 atoms or so, and a charge's images are corrected for in a model of layered dielectrics. Each charge has the lowest form that a search found near that site with the charge kept at the defect. Where a level lies outside the stack's gap, one of its charges is only metastable, and may lie several eV over a form that gives its carrier to the bands. A layer's band edges are calculated apart, in the same functional on a k-mesh, and lined up by the potential at its inner atoms. They are the bulk material's, and lack a thin layer's confinement, though a monolayer's are those of the lone sheet. A crystal's have r²SCAN's shift from spin–orbit coupling, which nothing else has, and a glass's lie in the tails of its bands. Against 10 measured levels of dangling bonds at Si and SiC under SiO₂, HSE06 was 0.58 eV off on average (28% of the gap). That failed our check, as it did no better between like cases than predicting no change. On Si its +1/0 levels were on average 0.31 eV too low (28%), and its 0/−1 levels 0.13 eV too high (12%). On SiC those of a C adatom over a second-layer C, which may not be the measured centre, were 2.01 eV too high (62%). On the hollow site, which was tried afterwards, its +1/0 level was 0.43 eV too low (13%), and its 0/−1 level 0.92 eV too high (28%). Against 46 measured levels of main-group defects in bulk crystals, placed in the middle of such stacks' channels, HSE06 gave a value for 43, and was 0.13 eV off on average (7% of the gap). That missed our marks, but beat predicting no change between like cases. Against 24 measured levels of transition metals placed likewise, HSE06 was 0.18 eV off on average (13% of the gap). That passed our check. Against 9 measured levels in insulators, which are less surely assigned, HSE06 gave a value for 7, and was 0.54 eV off on average (8% of the insulator's calculated gap), mostly too low. That missed our marks, but beat predicting no change between like cases. Against 36 measured valence offsets at insulators, HSE06 was 0.73 eV off on average (36% of their size), mostly too low. That missed our marks, but beat predicting no change between like cases. HSE06's isotropic hyperfine couplings were a median of 22% from 9 measured ones. That missed our marks, but beat predicting no change between like cases."], "members": [{"member": "0.7 Å into the Al₀.₂₅Ga₀.₇₅N from interface 2, the N face, (000-1), of Al₀.₂₅Ga₀.₇₅N under SiO₂ (at N11, which was bonded to two Ga, one Al and one Si)", "note": "In HSE06's charge +3, +2, +1, 0 and −1 a neighbouring O has moved into the vacant site and left its own, which makes another defect. In HSE06 these atoms have left their sites in the clean stack, by up to 2.4 Å: in charge +3 and +2, O255. The energies and levels of such a charge include that rearrangement. In HSE06's charge +2 the defect's rebonding has left Si208 short of a bond, about 4 Å away and 1.1 Å into the amorphous SiO₂ from interface 2, the N face, (000-1), of Al₀.₂₅Ga₀.₇₅N under SiO₂. In charge +2 an unpaired electron is centred there. A carrier on such an atom counts as staying at the defect, but the place given and the model of the images don't follow it there. ", "HSE06": 1.36, "HISS": 1.69, "TASK": 1.08, "r²SCAN": 0.79}, {"member": "5.8 Å into the Al₀.₂₅Ga₀.₇₅N from interface 2, the N face, (000-1), of Al₀.₂₅Ga₀.₇₅N under SiO₂ (at N71, which was bonded to two Al and two Ga)", "HSE06": 0.63, "HISS": 1.06, "TASK": 0.17, "r²SCAN": 0.09}], "agreement": {"margin": 0.05, "HISS against HSE06": {"on_each_member's_sign": {"agree": 2, "disagree": 0}, "on_each_pair's_order": {"agree": 1, "disagree": 0}, "mean_difference": 0.38, "mean_absolute_difference_as_percent_of_the_mean_size": 38.2, "mean_absolute_difference_in_changes_between_members_as_percent_of_their_mean_size": 13.7}, "TASK against HSE06": {"on_each_member's_sign": {"agree": 2, "disagree": 0}, "on_each_pair's_order": {"agree": 1, "disagree": 0}, "mean_difference": -0.37, "mean_absolute_difference_as_percent_of_the_mean_size": 37.2, "mean_absolute_difference_in_changes_between_members_as_percent_of_their_mean_size": 24.7}, "r²SCAN against HSE06": {"on_each_member's_sign": {"agree": 2, "disagree": 0}, "on_each_pair's_order": {"agree": 1, "disagree": 0}, "mean_difference": -0.555, "mean_absolute_difference_as_percent_of_the_mean_size": 55.8, "mean_absolute_difference_in_changes_between_members_as_percent_of_their_mean_size": 4.1}}}, {"quantity": "the level +2/+1, in eV over the valence edge of Al₀.₂₅Ga₀.₇₅N", "methods_and_checks": ["Plane-wave PAW DFT, with waves that fade out about a cutoff of 510 eV and end at 561, the one k-point (¼, ¼, ¼) and 0.01 eV of Gaussian smearing. The meta-GGA r²SCAN and the screened hybrid HSE06 each relaxed all the atoms, at a fixed lattice. Each cell is a periodic stack of 200 to 350 atoms or so, and a charge's images are corrected for in a model of layered dielectrics. Each charge has the lowest form that a search found near that site with the charge kept at the defect. Where a level lies outside the stack's gap, one of its charges is only metastable, and may lie several eV over a form that gives its carrier to the bands. A layer's band edges are calculated apart, in the same functional on a k-mesh, and lined up by the potential at its inner atoms. They are the bulk material's, and lack a thin layer's confinement, though a monolayer's are those of the lone sheet. A crystal's have r²SCAN's shift from spin–orbit coupling, which nothing else has, and a glass's lie in the tails of its bands. Against 10 measured levels of dangling bonds at Si and SiC under SiO₂, HSE06 was 0.58 eV off on average (28% of the gap). That failed our check, as it did no better between like cases than predicting no change. On Si its +1/0 levels were on average 0.31 eV too low (28%), and its 0/−1 levels 0.13 eV too high (12%). On SiC those of a C adatom over a second-layer C, which may not be the measured centre, were 2.01 eV too high (62%). On the hollow site, which was tried afterwards, its +1/0 level was 0.43 eV too low (13%), and its 0/−1 level 0.92 eV too high (28%). Against 46 measured levels of main-group defects in bulk crystals, placed in the middle of such stacks' channels, HSE06 gave a value for 43, and was 0.13 eV off on average (7% of the gap). That missed our marks, but beat predicting no change between like cases. Against 24 measured levels of transition metals placed likewise, HSE06 was 0.18 eV off on average (13% of the gap). That passed our check. Against 9 measured levels in insulators, which are less surely assigned, HSE06 gave a value for 7, and was 0.54 eV off on average (8% of the insulator's calculated gap), mostly too low. That missed our marks, but beat predicting no change between like cases. Against 36 measured valence offsets at insulators, HSE06 was 0.73 eV off on average (36% of their size), mostly too low. That missed our marks, but beat predicting no change between like cases. HSE06's isotropic hyperfine couplings were a median of 22% from 9 measured ones. That missed our marks, but beat predicting no change between like cases."], "members": [{"member": "0.7 Å into the Al₀.₂₅Ga₀.₇₅N from interface 2, the N face, (000-1), of Al₀.₂₅Ga₀.₇₅N under SiO₂ (at N11, which was bonded to two Ga, one Al and one Si)", "note": "In HSE06 these two charges are never the lowest together. In HSE06's charge +3, +2, +1, 0 and −1 a neighbouring O has moved into the vacant site and left its own, which makes another defect. In HSE06 these atoms have left their sites in the clean stack, by up to 2.4 Å: in charge +3 and +2, O255. The energies and levels of such a charge include that rearrangement. In HSE06's charge +2 the defect's rebonding has left Si208 short of a bond, about 4 Å away and 1.1 Å into the amorphous SiO₂ from interface 2, the N face, (000-1), of Al₀.₂₅Ga₀.₇₅N under SiO₂. In charge +2 an unpaired electron is centred there. A carrier on such an atom counts as staying at the defect, but the place given and the model of the images don't follow it there. ", "HSE06": 0.62, "HISS": 0.99, "TASK": 0.37, "r²SCAN": 0.14}, {"member": "3.2 Å into the Al₀.₂₅Ga₀.₇₅N from interface 2, the N face, (000-1), of Al₀.₂₅Ga₀.₇₅N under SiO₂ (at N39, which was bonded to two Al and two Ga)", "note": "In HSE06 these atoms have left their sites in the clean stack, by up to 1.5 Å: in charge +3, +2, +1 and 0, O170. The energies and levels of such a charge include that rearrangement. In HSE06's charge +3, +2, +1 and 0 the stack has rebonded well beyond the defect, and an atom over 5 Å away has moved by over 1 Å. Its energy and levels include that rearrangement. A cell of twice the area moves HSE06's energy of charge +3 by -0.16 eV, +2 by -0.30 eV, +1 by -0.40 eV and 0 by -0.36 eV, so the values aren't converged to better than that.", "HSE06": 1.28, "HISS": 1.7, "TASK": 0.79, "r²SCAN": 0.78}, {"member": "5.8 Å into the Al₀.₂₅Ga₀.₇₅N from interface 2, the N face, (000-1), of Al₀.₂₅Ga₀.₇₅N under SiO₂ (at N71, which was bonded to two Al and two Ga)", "note": "In HSE06 these two charges are never the lowest together.", "HSE06": 0.59, "HISS": 1.03, "TASK": 0.1, "r²SCAN": 0.08}], "agreement": {"margin": 0.05, "HISS against HSE06": {"on_each_member's_sign": {"agree": 3, "disagree": 0}, "on_each_pair's_order": {"agree": 2, "disagree": 0, "too_close_to_tell": 1}, "mean_difference": 0.41, "mean_absolute_difference_as_percent_of_the_mean_size": 49.4, "mean_absolute_difference_in_changes_between_members_as_percent_of_their_mean_size": 10.1}, "TASK against HSE06": {"on_each_member's_sign": {"agree": 3, "disagree": 0}, "on_each_pair's_order": {"agree": 2, "disagree": 0, "too_close_to_tell": 1}, "mean_difference": -0.41, "mean_absolute_difference_as_percent_of_the_mean_size": 49.4, "mean_absolute_difference_in_changes_between_members_as_percent_of_their_mean_size": 34.8}, "r²SCAN against HSE06": {"on_each_member's_sign": {"agree": 3, "disagree": 0}, "on_each_pair's_order": {"agree": 2, "disagree": 0, "too_close_to_tell": 1}, "mean_difference": -0.497, "mean_absolute_difference_as_percent_of_the_mean_size": 59.8, "mean_absolute_difference_in_changes_between_members_as_percent_of_their_mean_size": 4.3}}}, {"quantity": "the level +1/0, in eV over the valence edge of Al₀.₂₅Ga₀.₇₅N", "methods_and_checks": ["Plane-wave PAW DFT, with waves that fade out about a cutoff of 510 eV and end at 561, the one k-point (¼, ¼, ¼) and 0.01 eV of Gaussian smearing. The meta-GGA r²SCAN and the screened hybrid HSE06 each relaxed all the atoms, at a fixed lattice. Each cell is a periodic stack of 200 to 350 atoms or so, and a charge's images are corrected for in a model of layered dielectrics. Each charge has the lowest form that a search found near that site with the charge kept at the defect. Where a level lies outside the stack's gap, one of its charges is only metastable, and may lie several eV over a form that gives its carrier to the bands. A layer's band edges are calculated apart, in the same functional on a k-mesh, and lined up by the potential at its inner atoms. They are the bulk material's, and lack a thin layer's confinement, though a monolayer's are those of the lone sheet. A crystal's have r²SCAN's shift from spin–orbit coupling, which nothing else has, and a glass's lie in the tails of its bands. Against 10 measured levels of dangling bonds at Si and SiC under SiO₂, HSE06 was 0.58 eV off on average (28% of the gap). That failed our check, as it did no better between like cases than predicting no change. On Si its +1/0 levels were on average 0.31 eV too low (28%), and its 0/−1 levels 0.13 eV too high (12%). On SiC those of a C adatom over a second-layer C, which may not be the measured centre, were 2.01 eV too high (62%). On the hollow site, which was tried afterwards, its +1/0 level was 0.43 eV too low (13%), and its 0/−1 level 0.92 eV too high (28%). Against 46 measured levels of main-group defects in bulk crystals, placed in the middle of such stacks' channels, HSE06 gave a value for 43, and was 0.13 eV off on average (7% of the gap). That missed our marks, but beat predicting no change between like cases. Against 24 measured levels of transition metals placed likewise, HSE06 was 0.18 eV off on average (13% of the gap). That passed our check. Against 9 measured levels in insulators, which are less surely assigned, HSE06 gave a value for 7, and was 0.54 eV off on average (8% of the insulator's calculated gap), mostly too low. That missed our marks, but beat predicting no change between like cases. Against 36 measured valence offsets at insulators, HSE06 was 0.73 eV off on average (36% of their size), mostly too low. That missed our marks, but beat predicting no change between like cases. HSE06's isotropic hyperfine couplings were a median of 22% from 9 measured ones. That missed our marks, but beat predicting no change between like cases."], "members": [{"member": "0.7 Å into the Al₀.₂₅Ga₀.₇₅N from interface 2, the N face, (000-1), of Al₀.₂₅Ga₀.₇₅N under SiO₂ (at N11, which was bonded to two Ga, one Al and one Si)", "note": "In HSE06's charge +3, +2, +1, 0 and −1 a neighbouring O has moved into the vacant site and left its own, which makes another defect. In HSE06 these atoms have left their sites in the clean stack, by up to 2.4 Å: in charge +3 and +2, O255. The energies and levels of such a charge include that rearrangement. In HSE06's charge +2 the defect's rebonding has left Si208 short of a bond, about 4 Å away and 1.1 Å into the amorphous SiO₂ from interface 2, the N face, (000-1), of Al₀.₂₅Ga₀.₇₅N under SiO₂. In charge +2 an unpaired electron is centred there. A carrier on such an atom counts as staying at the defect, but the place given and the model of the images don't follow it there. ", "HSE06": 3.68, "HISS": 4.11, "TASK": 3.17, "r²SCAN": 2.99}, {"member": "3.2 Å into the Al₀.₂₅Ga₀.₇₅N from interface 2, the N face, (000-1), of Al₀.₂₅Ga₀.₇₅N under SiO₂ (at N39, which was bonded to two Al and two Ga)", "note": "In HSE06 these atoms have left their sites in the clean stack, by up to 1.5 Å: in charge +3, +2, +1 and 0, O170. The energies and levels of such a charge include that rearrangement. In HSE06's charge +3, +2, +1 and 0 the stack has rebonded well beyond the defect, and an atom over 5 Å away has moved by over 1 Å. Its energy and levels include that rearrangement. A cell of twice the area moves HSE06's energy of charge +3 by -0.16 eV, +2 by -0.30 eV, +1 by -0.40 eV and 0 by -0.36 eV, so the values aren't converged to better than that.", "HSE06": 3.44, "HISS": 3.91, "TASK": 3.09, "r²SCAN": 2.81}, {"member": "5.8 Å into the Al₀.₂₅Ga₀.₇₅N from interface 2, the N face, (000-1), of Al₀.₂₅Ga₀.₇₅N under SiO₂ (at N71, which was bonded to two Al and two Ga)", "HSE06": 3.32, "HISS": 3.85, "TASK": 2.96, "r²SCAN": 2.68}], "agreement": {"margin": 0.05, "HISS against HSE06": {"on_each_member's_sign": {"agree": 3, "disagree": 0}, "on_each_pair's_order": {"agree": 3, "disagree": 0}, "mean_difference": 0.477, "mean_absolute_difference_as_percent_of_the_mean_size": 13.7, "mean_absolute_difference_in_changes_between_members_as_percent_of_their_mean_size": 27.8}, "TASK against HSE06": {"on_each_member's_sign": {"agree": 3, "disagree": 0}, "on_each_pair's_order": {"agree": 3, "disagree": 0}, "mean_difference": -0.407, "mean_absolute_difference_as_percent_of_the_mean_size": 11.7, "mean_absolute_difference_in_changes_between_members_as_percent_of_their_mean_size": 44.4}, "r²SCAN against HSE06": {"on_each_member's_sign": {"agree": 3, "disagree": 0}, "on_each_pair's_order": {"agree": 3, "disagree": 0}, "mean_difference": -0.653, "mean_absolute_difference_as_percent_of_the_mean_size": 18.8, "mean_absolute_difference_in_changes_between_members_as_percent_of_their_mean_size": 16.7}}}, {"quantity": "the level 0/−1, in eV over the valence edge of Al₀.₂₅Ga₀.₇₅N", "methods_and_checks": ["Plane-wave PAW DFT, with waves that fade out about a cutoff of 510 eV and end at 561, the one k-point (¼, ¼, ¼) and 0.01 eV of Gaussian smearing. The meta-GGA r²SCAN and the screened hybrid HSE06 each relaxed all the atoms, at a fixed lattice. Each cell is a periodic stack of 200 to 350 atoms or so, and a charge's images are corrected for in a model of layered dielectrics. Each charge has the lowest form that a search found near that site with the charge kept at the defect. Where a level lies outside the stack's gap, one of its charges is only metastable, and may lie several eV over a form that gives its carrier to the bands. A layer's band edges are calculated apart, in the same functional on a k-mesh, and lined up by the potential at its inner atoms. They are the bulk material's, and lack a thin layer's confinement, though a monolayer's are those of the lone sheet. A crystal's have r²SCAN's shift from spin–orbit coupling, which nothing else has, and a glass's lie in the tails of its bands. Against 10 measured levels of dangling bonds at Si and SiC under SiO₂, HSE06 was 0.58 eV off on average (28% of the gap). That failed our check, as it did no better between like cases than predicting no change. On Si its +1/0 levels were on average 0.31 eV too low (28%), and its 0/−1 levels 0.13 eV too high (12%). On SiC those of a C adatom over a second-layer C, which may not be the measured centre, were 2.01 eV too high (62%). On the hollow site, which was tried afterwards, its +1/0 level was 0.43 eV too low (13%), and its 0/−1 level 0.92 eV too high (28%). Against 46 measured levels of main-group defects in bulk crystals, placed in the middle of such stacks' channels, HSE06 gave a value for 43, and was 0.13 eV off on average (7% of the gap). That missed our marks, but beat predicting no change between like cases. Against 24 measured levels of transition metals placed likewise, HSE06 was 0.18 eV off on average (13% of the gap). That passed our check. Against 9 measured levels in insulators, which are less surely assigned, HSE06 gave a value for 7, and was 0.54 eV off on average (8% of the insulator's calculated gap), mostly too low. That missed our marks, but beat predicting no change between like cases. Against 36 measured valence offsets at insulators, HSE06 was 0.73 eV off on average (36% of their size), mostly too low. That missed our marks, but beat predicting no change between like cases. HSE06's isotropic hyperfine couplings were a median of 22% from 9 measured ones. That missed our marks, but beat predicting no change between like cases."], "members": [{"member": "0.7 Å into the Al₀.₂₅Ga₀.₇₅N from interface 2, the N face, (000-1), of Al₀.₂₅Ga₀.₇₅N under SiO₂ (at N11, which was bonded to two Ga, one Al and one Si)", "note": "In HSE06's charge +3, +2, +1, 0 and −1 a neighbouring O has moved into the vacant site and left its own, which makes another defect. In HSE06 these atoms have left their sites in the clean stack, by up to 2.4 Å: in charge +3 and +2, O255. The energies and levels of such a charge include that rearrangement. In HSE06's charge +2 the defect's rebonding has left Si208 short of a bond, about 4 Å away and 1.1 Å into the amorphous SiO₂ from interface 2, the N face, (000-1), of Al₀.₂₅Ga₀.₇₅N under SiO₂. In charge +2 an unpaired electron is centred there. A carrier on such an atom counts as staying at the defect, but the place given and the model of the images don't follow it there. ", "HSE06": 3.86, "HISS": 4.42, "TASK": 3.61, "r²SCAN": 3.33}, {"member": "3.2 Å into the Al₀.₂₅Ga₀.₇₅N from interface 2, the N face, (000-1), of Al₀.₂₅Ga₀.₇₅N under SiO₂ (at N39, which was bonded to two Al and two Ga)", "note": "In HSE06 these atoms have left their sites in the clean stack, by up to 1.5 Å: in charge +3, +2, +1 and 0, O170. The energies and levels of such a charge include that rearrangement. In HSE06's charge +3, +2, +1 and 0 the stack has rebonded well beyond the defect, and an atom over 5 Å away has moved by over 1 Å. Its energy and levels include that rearrangement. A cell of twice the area moves HSE06's energy of charge +3 by -0.16 eV, +2 by -0.30 eV, +1 by -0.40 eV and 0 by -0.36 eV, so the values aren't converged to better than that.", "HSE06": 3.66, "HISS": 4.29, "TASK": 3.28, "r²SCAN": 2.97}, {"member": "5.8 Å into the Al₀.₂₅Ga₀.₇₅N from interface 2, the N face, (000-1), of Al₀.₂₅Ga₀.₇₅N under SiO₂ (at N71, which was bonded to two Al and two Ga)", "HSE06": 3.67, "HISS": 4.2, "TASK": 3.38, "r²SCAN": 3.1}], "agreement": {"margin": 0.05, "HISS against HSE06": {"on_each_member's_sign": {"agree": 3, "disagree": 0}, "on_each_pair's_order": {"agree": 2, "disagree": 0, "too_close_to_tell": 1}, "mean_difference": 0.573, "mean_absolute_difference_as_percent_of_the_mean_size": 15.4, "mean_absolute_difference_in_changes_between_members_as_percent_of_their_mean_size": 50.0}, "TASK against HSE06": {"on_each_member's_sign": {"agree": 3, "disagree": 0}, "on_each_pair's_order": {"agree": 2, "disagree": 0, "too_close_to_tell": 1}, "mean_difference": -0.307, "mean_absolute_difference_as_percent_of_the_mean_size": 8.2, "mean_absolute_difference_in_changes_between_members_as_percent_of_their_mean_size": 65.0}, "r²SCAN against HSE06": {"on_each_member's_sign": {"agree": 3, "disagree": 0}, "on_each_pair's_order": {"agree": 2, "disagree": 0, "too_close_to_tell": 1}, "mean_difference": -0.597, "mean_absolute_difference_as_percent_of_the_mean_size": 16.0, "mean_absolute_difference_in_changes_between_members_as_percent_of_their_mean_size": 80.0}}}, {"quantity": "the formation energy of charge +3, in eV, with atoms exchanged with their elements and the Fermi level at the valence edge of Al₀.₂₅Ga₀.₇₅N", "methods_and_checks": ["Plane-wave PAW DFT, with waves that fade out about a cutoff of 510 eV and end at 561, the one k-point (¼, ¼, ¼) and 0.01 eV of Gaussian smearing. The meta-GGA r²SCAN and the screened hybrid HSE06 each relaxed all the atoms, at a fixed lattice. Each cell is a periodic stack of 200 to 350 atoms or so, and a charge's images are corrected for in a model of layered dielectrics. Each charge has the lowest form that a search found near that site with the charge kept at the defect. Where a level lies outside the stack's gap, one of its charges is only metastable, and may lie several eV over a form that gives its carrier to the bands. A layer's band edges are calculated apart, in the same functional on a k-mesh, and lined up by the potential at its inner atoms. They are the bulk material's, and lack a thin layer's confinement, though a monolayer's are those of the lone sheet. A crystal's have r²SCAN's shift from spin–orbit coupling, which nothing else has, and a glass's lie in the tails of its bands. Against 10 measured levels of dangling bonds at Si and SiC under SiO₂, HSE06 was 0.58 eV off on average (28% of the gap). That failed our check, as it did no better between like cases than predicting no change. On Si its +1/0 levels were on average 0.31 eV too low (28%), and its 0/−1 levels 0.13 eV too high (12%). On SiC those of a C adatom over a second-layer C, which may not be the measured centre, were 2.01 eV too high (62%). On the hollow site, which was tried afterwards, its +1/0 level was 0.43 eV too low (13%), and its 0/−1 level 0.92 eV too high (28%). Against 46 measured levels of main-group defects in bulk crystals, placed in the middle of such stacks' channels, HSE06 gave a value for 43, and was 0.13 eV off on average (7% of the gap). That missed our marks, but beat predicting no change between like cases. Against 24 measured levels of transition metals placed likewise, HSE06 was 0.18 eV off on average (13% of the gap). That passed our check. Against 9 measured levels in insulators, which are less surely assigned, HSE06 gave a value for 7, and was 0.54 eV off on average (8% of the insulator's calculated gap), mostly too low. That missed our marks, but beat predicting no change between like cases. Against 36 measured valence offsets at insulators, HSE06 was 0.73 eV off on average (36% of their size), mostly too low. That missed our marks, but beat predicting no change between like cases. HSE06's isotropic hyperfine couplings were a median of 22% from 9 measured ones. That missed our marks, but beat predicting no change between like cases."], "members": [{"member": "0.7 Å into the Al₀.₂₅Ga₀.₇₅N from interface 2, the N face, (000-1), of Al₀.₂₅Ga₀.₇₅N under SiO₂ (at N11, which was bonded to two Ga, one Al and one Si)", "note": "In HSE06's charge +3, +2, +1, 0 and −1 a neighbouring O has moved into the vacant site and left its own, which makes another defect. In HSE06 these atoms have left their sites in the clean stack, by up to 2.4 Å: in charge +3 and +2, O255. The energies and levels of such a charge include that rearrangement. In HSE06's charge +2 the defect's rebonding has left Si208 short of a bond, about 4 Å away and 1.1 Å into the amorphous SiO₂ from interface 2, the N face, (000-1), of Al₀.₂₅Ga₀.₇₅N under SiO₂. In charge +2 an unpaired electron is centred there. A carrier on such an atom counts as staying at the defect, but the place given and the model of the images don't follow it there. ", "HSE06": -2.95, "HISS": -3.67}, {"member": "3.2 Å into the Al₀.₂₅Ga₀.₇₅N from interface 2, the N face, (000-1), of Al₀.₂₅Ga₀.₇₅N under SiO₂ (at N39, which was bonded to two Al and two Ga)", "note": "In HSE06 these atoms have left their sites in the clean stack, by up to 1.5 Å: in charge +3, +2, +1 and 0, O170. The energies and levels of such a charge include that rearrangement. In HSE06's charge +3, +2, +1 and 0 the stack has rebonded well beyond the defect, and an atom over 5 Å away has moved by over 1 Å. Its energy and levels include that rearrangement. A cell of twice the area moves HSE06's energy of charge +3 by -0.16 eV, +2 by -0.30 eV, +1 by -0.40 eV and 0 by -0.36 eV, so the values aren't converged to better than that.", "HSE06": -1.49, "HISS": -2.35, "r²SCAN": 0.51}, {"member": "5.8 Å into the Al₀.₂₅Ga₀.₇₅N from interface 2, the N face, (000-1), of Al₀.₂₅Ga₀.₇₅N under SiO₂ (at N71, which was bonded to two Al and two Ga)", "r²SCAN": 2.31}]}, {"quantity": "the formation energy of charge +2, in eV, with atoms exchanged with their elements and the Fermi level at the valence edge of Al₀.₂₅Ga₀.₇₅N", "methods_and_checks": ["Plane-wave PAW DFT, with waves that fade out about a cutoff of 510 eV and end at 561, the one k-point (¼, ¼, ¼) and 0.01 eV of Gaussian smearing. The meta-GGA r²SCAN and the screened hybrid HSE06 each relaxed all the atoms, at a fixed lattice. Each cell is a periodic stack of 200 to 350 atoms or so, and a charge's images are corrected for in a model of layered dielectrics. Each charge has the lowest form that a search found near that site with the charge kept at the defect. Where a level lies outside the stack's gap, one of its charges is only metastable, and may lie several eV over a form that gives its carrier to the bands. A layer's band edges are calculated apart, in the same functional on a k-mesh, and lined up by the potential at its inner atoms. They are the bulk material's, and lack a thin layer's confinement, though a monolayer's are those of the lone sheet. A crystal's have r²SCAN's shift from spin–orbit coupling, which nothing else has, and a glass's lie in the tails of its bands. Against 10 measured levels of dangling bonds at Si and SiC under SiO₂, HSE06 was 0.58 eV off on average (28% of the gap). That failed our check, as it did no better between like cases than predicting no change. On Si its +1/0 levels were on average 0.31 eV too low (28%), and its 0/−1 levels 0.13 eV too high (12%). On SiC those of a C adatom over a second-layer C, which may not be the measured centre, were 2.01 eV too high (62%). On the hollow site, which was tried afterwards, its +1/0 level was 0.43 eV too low (13%), and its 0/−1 level 0.92 eV too high (28%). Against 46 measured levels of main-group defects in bulk crystals, placed in the middle of such stacks' channels, HSE06 gave a value for 43, and was 0.13 eV off on average (7% of the gap). That missed our marks, but beat predicting no change between like cases. Against 24 measured levels of transition metals placed likewise, HSE06 was 0.18 eV off on average (13% of the gap). That passed our check. Against 9 measured levels in insulators, which are less surely assigned, HSE06 gave a value for 7, and was 0.54 eV off on average (8% of the insulator's calculated gap), mostly too low. That missed our marks, but beat predicting no change between like cases. Against 36 measured valence offsets at insulators, HSE06 was 0.73 eV off on average (36% of their size), mostly too low. That missed our marks, but beat predicting no change between like cases. HSE06's isotropic hyperfine couplings were a median of 22% from 9 measured ones. That missed our marks, but beat predicting no change between like cases."], "members": [{"member": "0.7 Å into the Al₀.₂₅Ga₀.₇₅N from interface 2, the N face, (000-1), of Al₀.₂₅Ga₀.₇₅N under SiO₂ (at N11, which was bonded to two Ga, one Al and one Si)", "note": "In HSE06's charge +3, +2, +1, 0 and −1 a neighbouring O has moved into the vacant site and left its own, which makes another defect. In HSE06 these atoms have left their sites in the clean stack, by up to 2.4 Å: in charge +3 and +2, O255. The energies and levels of such a charge include that rearrangement. In HSE06's charge +2 the defect's rebonding has left Si208 short of a bond, about 4 Å away and 1.1 Å into the amorphous SiO₂ from interface 2, the N face, (000-1), of Al₀.₂₅Ga₀.₇₅N under SiO₂. In charge +2 an unpaired electron is centred there. A carrier on such an atom counts as staying at the defect, but the place given and the model of the images don't follow it there. ", "HSE06": -0.85, "HISS": -1.27, "r²SCAN": 0.36}, {"member": "3.2 Å into the Al₀.₂₅Ga₀.₇₅N from interface 2, the N face, (000-1), of Al₀.₂₅Ga₀.₇₅N under SiO₂ (at N39, which was bonded to two Al and two Ga)", "note": "In HSE06 these atoms have left their sites in the clean stack, by up to 1.5 Å: in charge +3, +2, +1 and 0, O170. The energies and levels of such a charge include that rearrangement. In HSE06's charge +3, +2, +1 and 0 the stack has rebonded well beyond the defect, and an atom over 5 Å away has moved by over 1 Å. Its energy and levels include that rearrangement. A cell of twice the area moves HSE06's energy of charge +3 by -0.16 eV, +2 by -0.30 eV, +1 by -0.40 eV and 0 by -0.36 eV, so the values aren't converged to better than that.", "HSE06": -0.26, "HISS": -0.75, "r²SCAN": 1.16}, {"member": "5.8 Å into the Al₀.₂₅Ga₀.₇₅N from interface 2, the N face, (000-1), of Al₀.₂₅Ga₀.₇₅N under SiO₂ (at N71, which was bonded to two Al and two Ga)", "HSE06": 1.1, "HISS": 0.64, "r²SCAN": 2.4}], "agreement": {"margin": 0.05, "all methods": {"on_each_member's_sign": {"agree": 1, "disagree": 2}, "on_each_pair's_order": {"agree": 3, "disagree": 0}}, "HISS against HSE06": {"on_each_member's_sign": {"agree": 3, "disagree": 0}, "on_each_pair's_order": {"agree": 3, "disagree": 0}, "mean_difference": -0.457, "mean_absolute_difference_as_percent_of_the_mean_size": 62.0, "mean_absolute_difference_in_changes_between_members_as_percent_of_their_mean_size": 3.6}, "r²SCAN against HSE06": {"on_each_member's_sign": {"agree": 1, "disagree": 2}, "on_each_pair's_order": {"agree": 3, "disagree": 0}, "mean_difference": 1.31, "mean_absolute_difference_as_percent_of_the_mean_size": 177.8, "mean_absolute_difference_in_changes_between_members_as_percent_of_their_mean_size": 10.8}}}, {"quantity": "the formation energy of charge +1, in eV, with atoms exchanged with their elements and the Fermi level at the valence edge of Al₀.₂₅Ga₀.₇₅N", "methods_and_checks": ["Plane-wave PAW DFT, with waves that fade out about a cutoff of 510 eV and end at 561, the one k-point (¼, ¼, ¼) and 0.01 eV of Gaussian smearing. The meta-GGA r²SCAN and the screened hybrid HSE06 each relaxed all the atoms, at a fixed lattice. Each cell is a periodic stack of 200 to 350 atoms or so, and a charge's images are corrected for in a model of layered dielectrics. Each charge has the lowest form that a search found near that site with the charge kept at the defect. Where a level lies outside the stack's gap, one of its charges is only metastable, and may lie several eV over a form that gives its carrier to the bands. A layer's band edges are calculated apart, in the same functional on a k-mesh, and lined up by the potential at its inner atoms. They are the bulk material's, and lack a thin layer's confinement, though a monolayer's are those of the lone sheet. A crystal's have r²SCAN's shift from spin–orbit coupling, which nothing else has, and a glass's lie in the tails of its bands. Against 10 measured levels of dangling bonds at Si and SiC under SiO₂, HSE06 was 0.58 eV off on average (28% of the gap). That failed our check, as it did no better between like cases than predicting no change. On Si its +1/0 levels were on average 0.31 eV too low (28%), and its 0/−1 levels 0.13 eV too high (12%). On SiC those of a C adatom over a second-layer C, which may not be the measured centre, were 2.01 eV too high (62%). On the hollow site, which was tried afterwards, its +1/0 level was 0.43 eV too low (13%), and its 0/−1 level 0.92 eV too high (28%). Against 46 measured levels of main-group defects in bulk crystals, placed in the middle of such stacks' channels, HSE06 gave a value for 43, and was 0.13 eV off on average (7% of the gap). That missed our marks, but beat predicting no change between like cases. Against 24 measured levels of transition metals placed likewise, HSE06 was 0.18 eV off on average (13% of the gap). That passed our check. Against 9 measured levels in insulators, which are less surely assigned, HSE06 gave a value for 7, and was 0.54 eV off on average (8% of the insulator's calculated gap), mostly too low. That missed our marks, but beat predicting no change between like cases. Against 36 measured valence offsets at insulators, HSE06 was 0.73 eV off on average (36% of their size), mostly too low. That missed our marks, but beat predicting no change between like cases. HSE06's isotropic hyperfine couplings were a median of 22% from 9 measured ones. That missed our marks, but beat predicting no change between like cases."], "members": [{"member": "0.7 Å into the Al₀.₂₅Ga₀.₇₅N from interface 2, the N face, (000-1), of Al₀.₂₅Ga₀.₇₅N under SiO₂ (at N11, which was bonded to two Ga, one Al and one Si)", "note": "In HSE06's charge +3, +2, +1, 0 and −1 a neighbouring O has moved into the vacant site and left its own, which makes another defect. In HSE06 these atoms have left their sites in the clean stack, by up to 2.4 Å: in charge +3 and +2, O255. The energies and levels of such a charge include that rearrangement. In HSE06's charge +2 the defect's rebonding has left Si208 short of a bond, about 4 Å away and 1.1 Å into the amorphous SiO₂ from interface 2, the N face, (000-1), of Al₀.₂₅Ga₀.₇₅N under SiO₂. In charge +2 an unpaired electron is centred there. A carrier on such an atom counts as staying at the defect, but the place given and the model of the images don't follow it there. ", "HSE06": -0.23, "HISS": -0.28, "r²SCAN": 0.5}, {"member": "3.2 Å into the Al₀.₂₅Ga₀.₇₅N from interface 2, the N face, (000-1), of Al₀.₂₅Ga₀.₇₅N under SiO₂ (at N39, which was bonded to two Al and two Ga)", "note": "In HSE06 these atoms have left their sites in the clean stack, by up to 1.5 Å: in charge +3, +2, +1 and 0, O170. The energies and levels of such a charge include that rearrangement. In HSE06's charge +3, +2, +1 and 0 the stack has rebonded well beyond the defect, and an atom over 5 Å away has moved by over 1 Å. Its energy and levels include that rearrangement. A cell of twice the area moves HSE06's energy of charge +3 by -0.16 eV, +2 by -0.30 eV, +1 by -0.40 eV and 0 by -0.36 eV, so the values aren't converged to better than that.", "HSE06": 1.02, "HISS": 0.95, "r²SCAN": 1.94}, {"member": "5.8 Å into the Al₀.₂₅Ga₀.₇₅N from interface 2, the N face, (000-1), of Al₀.₂₅Ga₀.₇₅N under SiO₂ (at N71, which was bonded to two Al and two Ga)", "HSE06": 1.68, "HISS": 1.67, "r²SCAN": 2.48}], "agreement": {"margin": 0.05, "all methods": {"on_each_member's_sign": {"agree": 2, "disagree": 1}, "on_each_pair's_order": {"agree": 3, "disagree": 0}}, "HISS against HSE06": {"on_each_member's_sign": {"agree": 3, "disagree": 0}, "on_each_pair's_order": {"agree": 3, "disagree": 0}, "mean_difference": -0.0433, "mean_absolute_difference_as_percent_of_the_mean_size": 4.4, "mean_absolute_difference_in_changes_between_members_as_percent_of_their_mean_size": 3.1}, "r²SCAN against HSE06": {"on_each_member's_sign": {"agree": 2, "disagree": 1}, "on_each_pair's_order": {"agree": 3, "disagree": 0}, "mean_difference": 0.817, "mean_absolute_difference_as_percent_of_the_mean_size": 83.6, "mean_absolute_difference_in_changes_between_members_as_percent_of_their_mean_size": 9.9}}}, {"quantity": "the formation energy of charge 0, in eV, with atoms exchanged with their elements", "methods_and_checks": ["Plane-wave PAW DFT, with waves that fade out about a cutoff of 510 eV and end at 561, the one k-point (¼, ¼, ¼) and 0.01 eV of Gaussian smearing. The meta-GGA r²SCAN and the screened hybrid HSE06 each relaxed all the atoms, at a fixed lattice. Each cell is a periodic stack of 200 to 350 atoms or so, and a charge's images are corrected for in a model of layered dielectrics. Each charge has the lowest form that a search found near that site with the charge kept at the defect. Where a level lies outside the stack's gap, one of its charges is only metastable, and may lie several eV over a form that gives its carrier to the bands. A layer's band edges are calculated apart, in the same functional on a k-mesh, and lined up by the potential at its inner atoms. They are the bulk material's, and lack a thin layer's confinement, though a monolayer's are those of the lone sheet. A crystal's have r²SCAN's shift from spin–orbit coupling, which nothing else has, and a glass's lie in the tails of its bands. Against 10 measured levels of dangling bonds at Si and SiC under SiO₂, HSE06 was 0.58 eV off on average (28% of the gap). That failed our check, as it did no better between like cases than predicting no change. On Si its +1/0 levels were on average 0.31 eV too low (28%), and its 0/−1 levels 0.13 eV too high (12%). On SiC those of a C adatom over a second-layer C, which may not be the measured centre, were 2.01 eV too high (62%). On the hollow site, which was tried afterwards, its +1/0 level was 0.43 eV too low (13%), and its 0/−1 level 0.92 eV too high (28%). Against 46 measured levels of main-group defects in bulk crystals, placed in the middle of such stacks' channels, HSE06 gave a value for 43, and was 0.13 eV off on average (7% of the gap). That missed our marks, but beat predicting no change between like cases. Against 24 measured levels of transition metals placed likewise, HSE06 was 0.18 eV off on average (13% of the gap). That passed our check. Against 9 measured levels in insulators, which are less surely assigned, HSE06 gave a value for 7, and was 0.54 eV off on average (8% of the insulator's calculated gap), mostly too low. That missed our marks, but beat predicting no change between like cases. Against 36 measured valence offsets at insulators, HSE06 was 0.73 eV off on average (36% of their size), mostly too low. That missed our marks, but beat predicting no change between like cases. HSE06's isotropic hyperfine couplings were a median of 22% from 9 measured ones. That missed our marks, but beat predicting no change between like cases."], "members": [{"member": "0.7 Å into the Al₀.₂₅Ga₀.₇₅N from interface 2, the N face, (000-1), of Al₀.₂₅Ga₀.₇₅N under SiO₂ (at N11, which was bonded to two Ga, one Al and one Si)", "note": "In HSE06's charge +3, +2, +1, 0 and −1 a neighbouring O has moved into the vacant site and left its own, which makes another defect. In HSE06 these atoms have left their sites in the clean stack, by up to 2.4 Å: in charge +3 and +2, O255. The energies and levels of such a charge include that rearrangement. In HSE06's charge +2 the defect's rebonding has left Si208 short of a bond, about 4 Å away and 1.1 Å into the amorphous SiO₂ from interface 2, the N face, (000-1), of Al₀.₂₅Ga₀.₇₅N under SiO₂. In charge +2 an unpaired electron is centred there. A carrier on such an atom counts as staying at the defect, but the place given and the model of the images don't follow it there. ", "HSE06": 3.45, "HISS": 3.82, "r²SCAN": 3.49}, {"member": "3.2 Å into the Al₀.₂₅Ga₀.₇₅N from interface 2, the N face, (000-1), of Al₀.₂₅Ga₀.₇₅N under SiO₂ (at N39, which was bonded to two Al and two Ga)", "note": "In HSE06 these atoms have left their sites in the clean stack, by up to 1.5 Å: in charge +3, +2, +1 and 0, O170. The energies and levels of such a charge include that rearrangement. In HSE06's charge +3, +2, +1 and 0 the stack has rebonded well beyond the defect, and an atom over 5 Å away has moved by over 1 Å. Its energy and levels include that rearrangement. A cell of twice the area moves HSE06's energy of charge +3 by -0.16 eV, +2 by -0.30 eV, +1 by -0.40 eV and 0 by -0.36 eV, so the values aren't converged to better than that.", "HSE06": 4.46, "HISS": 4.86, "r²SCAN": 4.75}, {"member": "5.8 Å into the Al₀.₂₅Ga₀.₇₅N from interface 2, the N face, (000-1), of Al₀.₂₅Ga₀.₇₅N under SiO₂ (at N71, which was bonded to two Al and two Ga)", "HSE06": 5.0, "HISS": 5.52, "r²SCAN": 5.16}], "agreement": {"margin": 0.05, "all methods": {"on_each_member's_sign": {"agree": 3, "disagree": 0}, "on_each_pair's_order": {"agree": 3, "disagree": 0}}, "HISS against HSE06": {"on_each_member's_sign": {"agree": 3, "disagree": 0}, "on_each_pair's_order": {"agree": 3, "disagree": 0}, "mean_difference": 0.43, "mean_absolute_difference_as_percent_of_the_mean_size": 10.0, "mean_absolute_difference_in_changes_between_members_as_percent_of_their_mean_size": 9.7}, "r²SCAN against HSE06": {"on_each_member's_sign": {"agree": 3, "disagree": 0}, "on_each_pair's_order": {"agree": 3, "disagree": 0}, "mean_difference": 0.163, "mean_absolute_difference_as_percent_of_the_mean_size": 3.8, "mean_absolute_difference_in_changes_between_members_as_percent_of_their_mean_size": 16.1}}}, {"quantity": "the formation energy of charge −1, in eV, with atoms exchanged with their elements and the Fermi level at the valence edge of Al₀.₂₅Ga₀.₇₅N", "methods_and_checks": ["Plane-wave PAW DFT, with waves that fade out about a cutoff of 510 eV and end at 561, the one k-point (¼, ¼, ¼) and 0.01 eV of Gaussian smearing. The meta-GGA r²SCAN and the screened hybrid HSE06 each relaxed all the atoms, at a fixed lattice. Each cell is a periodic stack of 200 to 350 atoms or so, and a charge's images are corrected for in a model of layered dielectrics. Each charge has the lowest form that a search found near that site with the charge kept at the defect. Where a level lies outside the stack's gap, one of its charges is only metastable, and may lie several eV over a form that gives its carrier to the bands. A layer's band edges are calculated apart, in the same functional on a k-mesh, and lined up by the potential at its inner atoms. They are the bulk material's, and lack a thin layer's confinement, though a monolayer's are those of the lone sheet. A crystal's have r²SCAN's shift from spin–orbit coupling, which nothing else has, and a glass's lie in the tails of its bands. Against 10 measured levels of dangling bonds at Si and SiC under SiO₂, HSE06 was 0.58 eV off on average (28% of the gap). That failed our check, as it did no better between like cases than predicting no change. On Si its +1/0 levels were on average 0.31 eV too low (28%), and its 0/−1 levels 0.13 eV too high (12%). On SiC those of a C adatom over a second-layer C, which may not be the measured centre, were 2.01 eV too high (62%). On the hollow site, which was tried afterwards, its +1/0 level was 0.43 eV too low (13%), and its 0/−1 level 0.92 eV too high (28%). Against 46 measured levels of main-group defects in bulk crystals, placed in the middle of such stacks' channels, HSE06 gave a value for 43, and was 0.13 eV off on average (7% of the gap). That missed our marks, but beat predicting no change between like cases. Against 24 measured levels of transition metals placed likewise, HSE06 was 0.18 eV off on average (13% of the gap). That passed our check. Against 9 measured levels in insulators, which are less surely assigned, HSE06 gave a value for 7, and was 0.54 eV off on average (8% of the insulator's calculated gap), mostly too low. That missed our marks, but beat predicting no change between like cases. Against 36 measured valence offsets at insulators, HSE06 was 0.73 eV off on average (36% of their size), mostly too low. That missed our marks, but beat predicting no change between like cases. HSE06's isotropic hyperfine couplings were a median of 22% from 9 measured ones. That missed our marks, but beat predicting no change between like cases."], "members": [{"member": "0.7 Å into the Al₀.₂₅Ga₀.₇₅N from interface 2, the N face, (000-1), of Al₀.₂₅Ga₀.₇₅N under SiO₂ (at N11, which was bonded to two Ga, one Al and one Si)", "note": "In HSE06's charge +3, +2, +1, 0 and −1 a neighbouring O has moved into the vacant site and left its own, which makes another defect. In HSE06 these atoms have left their sites in the clean stack, by up to 2.4 Å: in charge +3 and +2, O255. The energies and levels of such a charge include that rearrangement. In HSE06's charge +2 the defect's rebonding has left Si208 short of a bond, about 4 Å away and 1.1 Å into the amorphous SiO₂ from interface 2, the N face, (000-1), of Al₀.₂₅Ga₀.₇₅N under SiO₂. In charge +2 an unpaired electron is centred there. A carrier on such an atom counts as staying at the defect, but the place given and the model of the images don't follow it there. ", "HSE06": 7.31, "HISS": 8.24, "r²SCAN": 6.82}, {"member": "3.2 Å into the Al₀.₂₅Ga₀.₇₅N from interface 2, the N face, (000-1), of Al₀.₂₅Ga₀.₇₅N under SiO₂ (at N39, which was bonded to two Al and two Ga)", "note": "In HSE06 these atoms have left their sites in the clean stack, by up to 1.5 Å: in charge +3, +2, +1 and 0, O170. The energies and levels of such a charge include that rearrangement. In HSE06's charge +3, +2, +1 and 0 the stack has rebonded well beyond the defect, and an atom over 5 Å away has moved by over 1 Å. Its energy and levels include that rearrangement. A cell of twice the area moves HSE06's energy of charge +3 by -0.16 eV, +2 by -0.30 eV, +1 by -0.40 eV and 0 by -0.36 eV, so the values aren't converged to better than that.", "HSE06": 8.12, "HISS": 9.15, "r²SCAN": 7.72}, {"member": "5.8 Å into the Al₀.₂₅Ga₀.₇₅N from interface 2, the N face, (000-1), of Al₀.₂₅Ga₀.₇₅N under SiO₂ (at N71, which was bonded to two Al and two Ga)", "HSE06": 8.68, "HISS": 9.72, "r²SCAN": 8.27}], "agreement": {"margin": 0.05, "all methods": {"on_each_member's_sign": {"agree": 3, "disagree": 0}, "on_each_pair's_order": {"agree": 3, "disagree": 0}}, "HISS against HSE06": {"on_each_member's_sign": {"agree": 3, "disagree": 0}, "on_each_pair's_order": {"agree": 3, "disagree": 0}, "mean_difference": 1.0, "mean_absolute_difference_as_percent_of_the_mean_size": 12.4, "mean_absolute_difference_in_changes_between_members_as_percent_of_their_mean_size": 8.0}, "r²SCAN against HSE06": {"on_each_member's_sign": {"agree": 3, "disagree": 0}, "on_each_pair's_order": {"agree": 3, "disagree": 0}, "mean_difference": -0.433, "mean_absolute_difference_as_percent_of_the_mean_size": 5.4, "mean_absolute_difference_in_changes_between_members_as_percent_of_their_mean_size": 6.6}}}]}